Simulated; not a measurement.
{"formula": "Na3Li3MnBr8", "space_group": "R-3m", "property": "Bader charges", "method": {"name": "r²SCAN+U+rVV10 (U = 1.7 eV on Mn), with Bader's analysis of the density", "program": "our DFT code", "known_error": "In our tests on over 100 crystals, our DFT code's and VASP's mean charges of an element differed by 0.01 e in the median, and by about 0.3 e at most, in perchlorates, where our DFT code's match a calculation with all the electrons."}, "notes": ["Sites are numbered by element in the order of the structure's list, and are given only where an element's atoms differ by 0.05 e or more.", "A Bader charge is not an oxidation state: in a salt it's usually smaller, and in an alloy it also counts how the atoms share the space.", "Our own script averages the atoms' charges, and gives any maximum of the density on a bond between two like atoms of a non-metal or metalloid to those atoms.", "The remaining notes are on the crystal's structure and ground state.", "In our tests on five chlorides and bromides, the gap in r²SCAN with a U was up to 1.5 eV too narrow.", "r²SCAN+U+rVV10 can choose the wrong magnetic order, or give one to a crystal that really has none."], "structure": {"cell": {"a": 7.9, "c": 20.032}, "sites": [["Na", "9d", 0.5, 0, 0.5], ["Li", "9e", 0.5, 0, 0], ["Mn", "3a", 0, 0, 0], ["Br", "6c", 0, 0, 0.2565], ["Br", "18h", 0.1645, 0.8355, 0.0756]], "relaxed_in": "r²SCAN+U+rVV10 (U = 1.7 eV on Mn)", "starting_structure": "a calculated one from the Alexandria database"}, "values": {"mean_charges_e": {"Na": 0.87, "Li": 0.91, "Mn": 1.35, "Br": -0.84}, "charges_of_unlike_sites_e": {"Br1": -0.89, "Br2": -0.82}, "mean_basin_volumes_Å3": {"Na": 9.2, "Li": 3.9, "Mn": 12.3, "Br": 38.4}}, "ground_state": {"method": "r²SCAN+U+rVV10", "program": "our DFT code", "energy_above_hull_meV_per_atom": 7, "magnetic_order": "antiferromagnetic"}, "notes_on_the_results": {"notes": ["The remaining notes are on the crystal's structure and ground state.", "The spins lie 7.9 Å or more apart and hardly couple, so they would be paramagnetic at all but the lowest temperatures."]}, "run_times": {"this_property": ["Our DFT code, r²SCAN+U+rVV10 single point with Bader charges (30 atoms, 64 k-points, spin-polarised): 63 s on 16 vCPUs (Intel Xeon)."]}}